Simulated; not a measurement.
{"formula": "HgWO3F2", "space_group": "P2_1/m", "property": "refractive index and optical absorption", "method": {"name": "r²SCAN by independent particles, moved to HSE06's gap, without excitons, local fields, phonons or spin–orbit coupling", "program": "dft", "known_error": "In our tests on 54 crystals with direct gaps over 1.2 eV, it missed the refractive index measured below the gap by 3% on average, while Abbe numbers were about a quarter too high, and absorption near the edge was often only half the measured."}, "notes": ["If p, d or f levels of Hg and W form a band edge, spin–orbit coupling mixes them, which can brighten a weak or forbidden transition, though not one that parity forbids, and can shrink the spread between polarisations.", "The onsets share the error of HSE06's gap. In our tests on 35 oxides of early transition metals to which it gave over 4 eV, HSE06's gap was always wider than the measured one, mostly an edge of absorption, by 1.0 eV on average.", "Coordinates of k are in the reciprocal axes of the conventional cell.", "The remaining notes are on the crystal's structure and ground state.", "In a wide-gap oxide of Ti, V, Nb, Ta, Mo or W, the gap in r²SCAN is typically 0 to 15% below the measured edge of absorption, by our tests.", "With spin–orbit coupling a gap in r²SCAN is usually too narrow, so it needn't be nearer the real one than the gap without."], "caution": "Some of these results are doubtful; see the notes after them.", "values": {"refractive_index_at_long_wavelengths": 1.92, "electronic_permittivity": 3.7, "refractive_index_at_589_nm": 1.97, "refractive_index_at_589_nm_by_polarisation": {"at 21° from c": 1.88, "along b": 2.0, "at 40° from a": 2.02}, "birefringence_at_long_wavelengths": 0.122, "birefringence_at_589_nm": 0.137, "abbe_number": 28, "onset_of_direct_absorption_at_1_per_μm_eV": 5.23, "onset_above_band_gap_eV": 0.4, "onset_of_direct_absorption_at_10_per_μm_eV": 5.48, "direct_absorption_at_589_nm_per_μm": 0, "efficiency_of_an_ideal_solar_cell_0.5_μm_thick_by_direct_absorption_percent": 0.0}, "structure": {"cell": {"a": 3.825, "b": 10.562, "c": 5.589, "beta": 108.62}, "sites": [["Hg", "2a", 0, 0, 0], ["W", "2e", 0.3122, 0.25, 0.5089], ["O", "2e", 0.8007, 0.25, 0.5545], ["O", "4f", 0.1776, 0.1209, 0.2938], ["F", "4f", 0.4056, 0.1288, 0.7985]], "relaxed_in": "r²SCAN", "starting_structure": "a calculated one from the Open Quantum Materials Database"}, "ground_state": {"method": "r²SCAN", "program": "dft", "energy_above_hull_meV_per_atom": 0, "magnetic_order": "none"}, "notes_on_the_results": {"notes": ["Every transition is moved up by 1.15 eV, which makes the least direct gap 5.10 eV, as in HSE06. The band gap in HSE06 is 4.82 eV, and without phonons nothing is absorbed between the two.", "The transition across r²SCAN's least direct gap, at a point near k = (0.14, 0, 0.13), is forbidden or nearly so: its Kane energy 2|p|²/m is under 0.01 eV. The first transition at that point whose mean Kane energy is 1 eV or more lies 0.86 eV higher.", "Some polarisation reaches 1 per μm at 5.18 eV, and at 5.40 eV all of them do, a spread of 0.22 eV. The first polarisation lies nearly perpendicular to the bc plane and the last at 3° from c, 88° apart.", "Up to 12 eV, the mean ε₂, smoothed by 0.1 eV, has peaks of 8.2 at 6.2 eV, 5.0 at 7.5 eV and 2.9 at 10.3 eV.", "Spin–orbit coupling, which is left out, narrows the least direct gap by 0.14 eV, and may move the onsets by as much.", "The remaining notes are on the crystal's structure and ground state.", "The crystal's relaxation moved far from the starting structure."]}, "run_times": {"this_property": ["HSE06 single point with band energies (14 atoms, 24 k-points, bands at 7 k-points): 27 s on 16 vCPUs (Intel Xeon).", "r²SCAN single point with independent-particle optics (14 atoms, 80 k-points, 121 bands, k·p interpolation between the k-points): 49 s on 4 vCPUs (AMD EPYC).", "r²SCAN single point with independent-particle optics (14 atoms, 80 k-points, 1 k-point for the optics, 36 empty bands): 28 s on 4 vCPUs (Intel Xeon).", "Together these used 12 vCPU-minutes."]}}